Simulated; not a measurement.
{"formula": "YbPd2Sn", "space_group": "Fm-3m", "property": "magnetic moments under pressure", "method": {"name": "r²SCAN, from cells of slightly less and more volume with the shape and atoms relaxed, at 0 K", "program": "dft", "known_error": "In our tests of r²SCAN on three strongly magnetic metals, the net moment's fall with pressure was within 12% of the measured one in two of them, but three times too small in YFe₂, and in 29 crystals whose d ln m/d ln V was 1 or more, another meta-GGA found no magnetic order in half, and typically differed by a factor of two in the rest."}, "notes": ["The values leave out spin–orbit coupling.", "The remaining notes are on the crystal's structure and ground state.", "A real form can lie above another if it is made at high pressure or temperature. DFT can also misrank two forms, as r²SCAN puts rutile above anatase, and hcp Co above bcc.", "r²SCAN binds trivalent Yb too weakly, by about 0.6 eV for each Yb atom beyond its usual error, and divalent YbCl₂ by 0.4, in our tests against measurement. It also puts Yb's filled 4f levels too high, which narrows the gap of a compound of divalent Yb or closes it.", "r²SCAN can give a metal moments that are too large, or that the real one lacks, and can choose the wrong order."], "caution": "Some of these results are doubtful; see the notes after them.", "values": {"log_moment_slope_with_log_volume": null, "hydrostatic_bulk_modulus_GPa": 111}, "structure": {"cell": {"a": 6.716}, "sites": [["Yb", "4a", 0, 0, 0], ["Pd", "8c", 0.25, 0.25, 0.25], ["Sn", "4b", 0.5, 0.5, 0.5]], "relaxed_in": "r²SCAN", "starting_structure": "a measured one from the Crystallography Open Database"}, "ground_state": {"method": "r²SCAN", "program": "dft", "energy_above_hull_meV_per_atom": 17, "magnetic_order": "ferromagnetic", "kind_of_order_is_decided_in_this_method": false}, "notes_on_the_results": {"notes": ["With 2% less and more volume (steps of 0.02 in ln V), and the shape and atoms relaxed, in the same magnetic order, the pressure changes by +2.33 and −2.10 GPa, which is a bulk modulus of 111 GPa.", "The integral of the spin density's size, which is 0.11 μB per atom, changes by +0.76% when squeezed and by −0.85% when stretched, but some spins turn over, so no slope is given.", "The remaining notes are on the crystal's structure and ground state.", "Its volume ends 8% larger than in the measured structure from which it began, which is beyond the usual error.", "The crystal lies 17 meV per atom above another structure of this formula, one built by analogy with a form of HoPd₂Sn, in space group P6_3/mmc.", "The magnetic order is undecided, since the lowest states are too close to rank with confidence."]}, "run_times": {"this_property": ["r²SCAN relaxation in a fixed cell, 3 runs (4 atoms, 14×14×14 k-mesh, spin-polarised, 1 step): 26 to 41 s each on 16 vCPUs (AMD EPYC), summing to 1.7 min."]}}